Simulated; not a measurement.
{"formula": "FeReF6", "space_group": "C2/m", "property": "refractive index and optical absorption", "method": {"name": "r²SCAN+U by independent particles, moved to HSE06's gap, without excitons, local fields, phonons or spin–orbit coupling", "program": "dft", "known_error": "We have no test on magnets, and in our tests on 54 other crystals with direct gaps over 1.2 eV, it missed the refractive index measured below the gap by 3% on average."}, "notes": ["In a magnet one shift for all transitions is crude, and those within an ion's own shell, which colour many such crystals, are missing. If p, d or f levels of Re form a band edge, spin–orbit coupling mixes them, which can brighten a weak or forbidden transition, though not one that parity forbids.", "Spin–orbit coupling, which is left out, may change the gap and this spectrum.", "The onsets share the error of HSE06's gap. In our tests on 44 magnetic insulators of 3d metals, HSE06 missed the measured gap, mostly an edge of absorption, by 0.7 eV on average, and was usually too wide.", "The remaining notes are on the crystal's structure and ground state.", "With spin–orbit coupling a gap in r²SCAN+U is usually too narrow, so it needn't be nearer the real one than the gap without.", "The magnetic orders were compared without spin–orbit coupling, which is strong on Re, and can change which is lowest.", "r²SCAN+U can choose the wrong magnetic order, or give one to a crystal that really has none."], "caution": "The crystal's structure or ground state is in some doubt; see the notes after the results.", "values": {"refractive_index_at_long_wavelengths": 1.59, "electronic_permittivity": 2.51, "refractive_index_at_589_nm": 1.61, "birefringence_at_long_wavelengths": 0.008, "birefringence_at_589_nm": 0.009, "abbe_number": 37, "onset_of_direct_absorption_at_1_per_μm_eV": 4.19, "onset_above_band_gap_eV": 1.12, "onset_of_direct_absorption_at_10_per_μm_eV": 4.61, "direct_absorption_at_589_nm_per_μm": 0, "efficiency_of_an_ideal_solar_cell_0.5_μm_thick_by_direct_absorption_percent": 0.0}, "structure": {"cell": {"a": 9.203, "b": 5.744, "c": 5.237, "beta": 124.15}, "sites": [["Fe", "2a", 0, 0, 0], ["Re", "2d", 0, 0.5, 0.5], ["F", "4i", 0.2587, 0, 0.3916], ["F", "8j", 0.0631, 0.2586, 0.8096]], "relaxed_in": "r²SCAN+U (U = 2.5 eV on Fe)", "starting_structure": "a calculated one from the Alexandria database"}, "ground_state": {"method": "r²SCAN+U", "program": "dft", "energy_above_hull_meV_per_atom": 9, "magnetic_order": "ferrimagnetic"}, "notes_on_the_results": {"notes": ["Every transition is moved up by 0.89 eV, which makes the least direct gap 3.98 eV, as in HSE06. The band gap in HSE06 is 3.07 eV, and without a phonon or the flip of a spin nothing is absorbed between the two.", "The transition across r²SCAN+U's least direct gap, at Γ, is forbidden or nearly so: its Kane energy 2|p|²/m is under 0.01 eV. No transition at that point up to 3.0 eV higher has a mean Kane energy of 1 eV.", "The polarisations' onsets lie close together: their spread, from where one reaches 1 per μm to where all do, is 0.03 eV.", "Up to 11 eV, the mean ε₂, smoothed by 0.1 eV, has peaks of 0.80 at 4.7 eV, 1.2 at 5.6 eV, 1.0 at 7.0 eV and 3.0 at 8.0 eV.", "Sunlight (AM1.5G) offers 1.5 mA/cm² above the band gap of 3.07 eV, of which a film 500 nm thick on a mirror, with no reflection at its front, absorbs 0.0 by direct transitions. With only the radiative loss of a perfect absorber with that gap, a film's efficiency would be 0.0%.", "The remaining notes are on the crystal's structure and ground state.", "The crystal lies 9 meV per atom above another structure of this formula, one from our own calculations in space group P-1.", "The crystal has moments on Re, which has no U, and in our tests on such compounds the gap in r²SCAN+U was typically a third of HSE06's."]}, "run_times": {"this_property": ["HSE06 single point with band energies (8 atoms, 60 k-points, bands at 6 k-points, spin-polarised): 23 s on 16 vCPUs (AMD EPYC).", "r²SCAN+U single point with independent-particle optics (8 atoms, 7×7×7 k-mesh, 72 bands, k·p interpolation between the k-points, spin-polarised): 42 s on 16 vCPUs (AMD EPYC).", "r²SCAN+U single point with independent-particle optics (8 atoms, 7×7×7 k-mesh, 1 k-point for the optics, 24 empty bands, spin-polarised): 26 s on 16 vCPUs (AMD EPYC).", "Together these used 24 vCPU-minutes."]}}